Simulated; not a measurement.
{"step": "Rh(C2H4)2(Cp)* → Rh(cyclo[CCHCHCHCH])(C2H4)2* + H*", "covered_by": "NH*, 9 in the cell, or 5.7 a nm²", "abbreviations": {"Cp": "cyclopentadienyl, C5H5"}, "face": "Rh(111)", "about": "Part of a network of reactions for the thermal atomic layer deposition of Rh on itself. The slab was cut from the crystal at rev-vdW-DF2's lattice (a = 3.811 Å), and is 6.6 Å thick, with its lowest 50% of atoms held. In rev-vdW-DF2's tests of this slab with Cl, CO and an adatom, a finer k-mesh than the energies' moved an energy of adsorption by up to 0.01 eV (0.6%), a wider cell (where the site was the same) by 0.04 eV (2.1%), and more held layers by 0.06 eV (3.0%), where the percentages are of those energies' mean size. The clean slab has no moment in rev-vdW-DF2, but r²SCAN+rVV10 has a magnetic state that is 3 meV an atom lower, which isn't used.", "method": "Plane-wave PAW DFT in our DFT code. rev-vdW-DF2 made the structures and vibrations, from starts that learned potentials proposed, and r²SCAN+rVV10, optB88-vdW and RPBE are single points on those structures. optB88-vdW is close kin to rev-vdW-DF2, so their agreement shows little. RPBE has no dispersion, so it binds large fragments too weakly, to the slab and to each other. A star marks what is adsorbed. Energies are electronic, with no zero-point energy unless they say so. PET-MAD ran with D3 dispersion. The slab is Rh100, with its lowest 50 atoms held, in a cell of 1.57 nm² by 27.5 Å, with a dipole correction. Its k-mesh is 2×2 shifted for structures and 3×3 for energies, which are extrapolated from a Gaussian smearing of 0.2 eV. Each energy had a search for lower electronic states. rev-vdW-DF2's also tested for a magnet, and the other methods have spin only where it found one. In a bond or a structure the slab's atoms are marked (s) and the layer's (l), and z is from the slab's highest atom under the layer alone. Atoms count as bonded within 1.22 times the sum of their covalent radii plus 0.1 Å, and hollows of different stacking aren't told apart. Wavenumbers are with the slab held still, so by the reduced mass the stretch of a bond to one of its atoms is too low, by up to about half where that atom is much the lighter. The layer is held still too, so the stretch of a heavy atom's bond to one of its light atoms can be several times too low. The layer's copies are spectators, and whatever the equation names is added to them. Every structure has that same count, which stay whole on the slab but are arranged anew, and its energy is taken against the layer alone, as its own search arranged it, which needn't be the lowest way. What is added can squeeze the spectators into the rest of a small cell, which can cost more than on a wide face at this coverage. Only a metal atom that is added, bare or in a complex, may bond to spectators, and not if one of its ligands is their like. Any other bond to one counts as another species, and so as another step. Whether such a layer would form, or last at a process's temperature, isn't tested here. Each reactant and product is at its lowest found, in a cell of its own with the whole layer. But Rh(C2H4)2(Cp)* was sought by landing the free molecule, so a lower form may lie behind a barrier. A path may pass through such a form, and the values still count from the given one.", "the_layer_alone_in_rev-vdW-DF2": {"copies_by_their_bonds": {"N to 3 Rh": 9}}, "search": "The learned potential PET-MAD began 18 scans and 40 guesses with the bonds half made, tried tops in 64 further arrangements of the spectators, and refined the lowest. DFT tried 3 of its lowest paths, and a lower one may exist. Moves between sites, of the spectators too, are taken to be faster than the step.", "known_errors": ["Against 15 barriers of small molecules on Ru, Rh, Ir and NiAl, derived from measurements (three are those of functionals that match molecular beams, one of them RPBE), the mean absolute error was 0.41 eV (46% of the mean size) in rev-vdW-DF2, 0.50 (55%) in r²SCAN+rVV10, 0.35 (39%) in optB88-vdW and 0.16 (18%) in RPBE. On average rev-vdW-DF2 put the 7 from the gas 0.56 eV (77%) too low, the 5 splittings on the surface 0.29 eV (31%) too low and the 3 recombinations 0.28 eV (22%) too high. In rev-vdW-DF2, 29 differences between them of over 0.2 eV (0.87 on average) were 58% off, and 86% had the right sign. So rev-vdW-DF2 missed our pass mark (0.2 eV and 25%, with differences under 50% off and 85% right in sign). RPBE met it. Trends between faces are barely tested. No measured case had a halogen, a precursor or a large ligand, or was on Mo or a silicide.", "In all 26 whole reactions that were checked against tabulated enthalpies (of metal halides, carbonyls and RuO₄), all four methods put the way from the gaseous precursor to the film too far uphill, by a mean 1.6 to 1.9 eV a molecule (47% to 57% of the mean size). Their spread doesn't show this error, and how it's shared among the steps is unknown.", "That check is of clean faces. Among spectators only two values were checked, water's binding among O on Ru and CO's barrier to burning among O on Rh (with 0.44 of a layer, against the measured 0.5), and the mean absolute error was 0.18 eV (20% of the mean size) in rev-vdW-DF2, 0.33 (37%) in r²SCAN+rVV10, 0.18 (21%) in optB88-vdW and 0.27 (30%) in RPBE. These are too few for a pass.", "A lower arrangement may exist. A fragment that is no step's reactant has seldom had such a start.", "Of 161 random states and tops on covered faces, a search twice as long from another seed found one lower by over 0.1 eV for 29 (18%), by 1.12 eV at most, and only a higher one for 25. It found one for 1 of the 2 that had none.", "In 14 random cases with no spin in the narrower cells, VASP's r²SCAN+rVV10 gave the saddles' heights over their two ends within 0.008 eV of this program's on average (1.0% of their mean size), and 0.04 eV at worst."], "outcome": "The top is a saddle that was converged on DFT's forces, with a negative curvature along its mode. DFT relaxations from its two sides gave the structures before and after it. Those could stop at 0.05 eV/Å, so either may be a shelf and no true minimum.", "top_above_the_reactants_eV": {"covered": {"rev-vdW-DF2": 0.83, "r²SCAN+rVV10": 0.7, "optB88-vdW": 0.98, "RPBE": 1.47, "range": "0.77 eV, 77% of their mean size (0.28 eV without RPBE)"}, "clean": {"rev-vdW-DF2": 0.59, "r²SCAN+rVV10": 0.61, "optB88-vdW": 0.6, "RPBE": 0.58}}, "top_above_the_free_molecule_eV": {"covered": {"rev-vdW-DF2": -0.03, "r²SCAN+rVV10": -0.35, "optB88-vdW": -0.05, "RPBE": 1.65, "range": "2.00 eV, 385% of their mean size (0.32 eV without RPBE)", "signs": "differ, but only by RPBE's"}, "clean": {"rev-vdW-DF2": -0.82, "r²SCAN+rVV10": -1.17, "optB88-vdW": -0.78, "RPBE": 0.84}}, "rise_of_the_top_from_the_clean_face_eV": {"rev-vdW-DF2": 0.79, "r²SCAN+rVV10": 0.81, "optB88-vdW": 0.73, "RPBE": 0.81, "range": "0.08 eV, 10% of their mean size (0.08 eV without RPBE)", "signs": "agree"}, "rates": {"about": "By transition-state theory, at kT/h over the highest in free energy of the top and the two sides, with no tunnelling, diffusion or count of equivalent paths. Where two fragments meet, a constant is per site, and is to be multiplied by both coverages. The adsorbate's atoms vibrate harmonically on a rigid slab, with imaginary modes and those under 50 cm⁻¹ raised to that, which understates the entropy of what is loosely bound. They leave out the layer's own vibrations and the entropy of its arrangements. The products apart have no energy here, so no rise to them is counted.", "°C": [200, 300, 400], "forward": {"rev-vdW-DF2_zero_point_change_to_the_top_eV": -0.2, "rev-vdW-DF2_prefactor_over_the_top_at_300_°C_per_s": "3.5e+12", "log10_rate_constant_per_s": {"rev-vdW-DF2": [5.7, 7.0, 7.9], "r²SCAN+rVV10": [7.1, 8.1, 8.9], "optB88-vdW": [4.1, 5.7, 6.8], "RPBE": [-1.1, 1.4, 3.1], "range": [8.2, 6.7, 5.8], "range_without_RPBE": [3.0, 2.4, 2.1]}}, "from_the_gas": {"about": "Of an ideal gas that is trapped at every collision, and then either leaves or takes this step, on 15 sites a nm². It assumes a free way to where the path begins, which may be a ready hole in the layer, so the real chance may be orders of magnitude lower.", "collisions_per_site_and_s_at_10_Pa": [5400.0, 4900.0, 4500.0], "log10_chance_per_collision_if_the_way_in_is_free": {"rev-vdW-DF2": [-3.4, -3.5, -3.6], "r²SCAN+rVV10": [-0.3, -0.8, -1.2], "optB88-vdW": [-3.2, -3.4, -3.4], "RPBE": [-21.3, -18.3, -16.2], "range": [21.0, 17.5, 15.0], "range_without_RPBE": [3.1, 2.7, 2.4]}}}, "in_rev-vdW-DF2": {"apart": {"Rh(C2H4)2(Cp)*": "it lies clear of the slab"}, "along_the_path": {"before": {"eV_against_the_top_on_the_structures_mesh": -0.3, "parting_C16–H17_Å": 1.09, "bonded": "no bond to the slab"}, "top": {"eV_against_the_top_on_the_structures_mesh": 0.0, "parting_C16–H17_Å": 1.52, "bonded": "C to 2 Rh; H to 1 Rh"}, "after": {"eV_against_the_top_on_the_structures_mesh": -0.59, "parting_C16–H17_Å": 2.88, "bonded": "C to 1 Rh; C to 3 Rh; H to 3 Rh"}}, "at_the_top": {"bonds_to_the_slab_Å": {"C16–Rh(s)": [2.05, 2.51], "H17–Rh(s)": [1.62]}, "own_bonds_Å": {"Rh1–C2": 2.13, "Rh1–C5": 2.13, "C2–C5": 1.42, "Rh1–C8": 2.14, "Rh1–C11": 2.13, "C8–C11": 1.42, "Rh1–C14": 2.31, "Rh1–C16": 2.36, "C14–C16": 1.45, "Rh1–C18": 2.2, "C16–C18": 1.47, "Rh1–C20": 2.25, "C18–C20": 1.44, "Rh1–C22": 2.25, "C14–C22": 1.44, "C20–C22": 1.42}, "bader_charge_e": -0.12, "bader_charges_e": {"Rh1": 0.51, "C2": -0.09, "C5": -0.11, "C8": -0.11, "C11": -0.09, "C14": -0.13, "C16": -0.19, "C18": -0.14, "C20": -0.07, "C22": -0.1}, "work_function_eV": {"the_layer_alone": 3.68, "with_it": 3.5}, "wavenumbers_cm-1": "686i 25 35 43 57 66 91 145 154 192 197 212 231 296 325 357 403 413 469 497 499 530 562 697 713 755 772 797 802 803 814 833 853 879 894 910 928 945 951 981 999 1037 1073 1128 1181 1184 1188 1194 1247 1302 1350 1388 1419 1427 1477 1487 1835 2988 3009 3013 3018 3064 3076 3082 3091 3095 3101 3115 3141", "to_the_nearest_spectators_Å": ["H6–H(l) 2.45", "H6–H(l) 2.79", "H17–N(l) 2.88"], "structure_Å": "Rh1 0.00 0.00 3.97; C2 -0.12 -1.97 4.78; H3 -1.00 -2.47 4.36; H4 -0.08 -1.99 5.88; C5 1.06 -1.85 4.02; H6 1.11 -2.25 3.00; H7 2.03 -1.77 4.52; C8 1.70 0.94 4.86; H9 1.80 1.95 4.45; H10 2.61 0.34 4.81; C11 0.72 0.69 5.85; H12 0.87 -0.13 6.56; H13 0.09 1.50 6.23; C14 -0.34 1.59 2.34; H15 0.47 2.30 2.17; C16 -0.49 0.31 1.69; H17 0.80 -0.48 1.56; C18 -1.55 -0.37 2.45; H19 -1.88 -1.39 2.25; C20 -2.11 0.53 3.41; H21 -2.98 0.34 4.03; C22 -1.33 1.72 3.38; H23 -1.49 2.60 4.00; Rh(s) 0.44 -0.37 -0.01; Rh(s) -0.84 1.97 -0.17; H(l) 3.07 -3.48 2.18; H(l) -0.72 -4.19 2.17; N(l) 3.08 1.23 1.15"}}, "notes": ["Rh(C2H4)2(Cp)* is bound differently on the clean face (C to 1 Rh (×5)), so the two faces' values are of unlike states.", "In RPBE the reactant lies above the free molecule at this structure, so barriers and rates from that state mean little there."], "doubts": ["The barrier to getting through the layer from the gas has no estimate here, and may be what limits this step."], "run_times": ["a search for a fragment's layers with the learned potential PET-MAD (162 atoms): 2,649 s on 16 vCPUs (AMD EPYC).", "anneals by molecular dynamics, and relaxations with a learned potential, and not DFT (118 atoms): 111 s on one shared H100.", "relaxations with a learned potential, and not DFT (118 atoms): 1 s on one shared H100.", "rev-vdW-DF2 relaxation of a slab in our DFT code, 4 runs (118 atoms): 83 to 121 s each on 16 vCPUs (AMD EPYC).", "rev-vdW-DF2 single point on a slab in our DFT code, with a search for lower electronic states, 3 runs (118 atoms): 78 to 1,152 s each on 16 vCPUs (AMD EPYC).", "a search for a fragment's poses with the learned potential PET-MAD (123 atoms): 1,338 s on 16 vCPUs (AMD EPYC).", "a search for a step's saddles with the learned potential PET-MAD, 2 runs (123 to 141 atoms): 2,420 to 2,639 s each on 16 vCPUs (AMD EPYC).", "a search for a fragment's poses among spectators with the learned potential PET-MAD (141 atoms): 564 s on 16 vCPUs (AMD EPYC).", "rev-vdW-DF2 search for a saddle and its ends in our DFT code, with the learned potential PET-MAD choosing the steps (141 atoms): 3,425 s on 16 vCPUs (AMD EPYC).", "r²SCAN+rVV10 single point on a slab in our DFT code, with a search for lower electronic states, 2 runs (118 to 141 atoms): 411 to 519 s each on 16 vCPUs (AMD EPYC).", "optB88-vdW single point on a slab in our DFT code, with a search for lower electronic states, 2 runs (118 to 141 atoms): 148 to 284 s each on 16 vCPUs (AMD EPYC, Intel Xeon).", "RPBE single point on a slab in our DFT code, with a search for lower electronic states, 2 runs (118 to 141 atoms): 116 to 165 s each on 16 vCPUs (AMD EPYC, Intel Xeon).", "a run of our DFT code that needed more memory (141 atoms): 1,235 s on 16 vCPUs (AMD EPYC).", "rev-vdW-DF2 single point on a slab in our DFT code, with a search for lower electronic states (141 atoms): 1,086 s on 32 vCPUs (Intel Xeon).", "rev-vdW-DF2 force constants of an adsorbate by finite differences in our DFT code, 4 runs (141 atoms): 1,207 to 4,927 s each on 16 vCPUs (AMD EPYC, Intel Xeon)."]}